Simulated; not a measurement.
{"formula": "BaU2N4", "space_group": "Fd-3m", "property": "Bader charges", "method": {"name": "r²SCAN, with Bader's analysis of the density", "program": "our DFT code", "known_error": "In our tests on over 100 crystals, our DFT code's and VASP's mean charges of an element differed by 0.01 e in the median, and by about 0.3 e at most, in perchlorates, where our DFT code's match a calculation with all the electrons."}, "notes": ["A Bader charge is not an oxidation state: in a salt it's usually smaller, and in an alloy it also counts how the atoms share the space.", "Our own script averages the atoms' charges, and gives any maximum of the density on a bond between two like atoms of a non-metal or metalloid to those atoms.", "The values leave out spin–orbit coupling.", "The remaining notes are on the crystal's structure and ground state.", "A partly filled 5f shell has several states in r²SCAN, and a calculation can end in one that is up to 0.1 eV per atom above the lowest, with another gap and another ranking of the magnetic orders. In our tests against measurement, r²SCAN bound U₂N₃ too strongly, by 0.12 to 0.15 eV per atom, though it had UN's formation energy right.", "The ground state's moments on uranium are the spins alone, without the orbital moments that spin–orbit coupling brings. The real moments on uranium, and their order, may be quite different, or they may vanish.", "r²SCAN puts the filled 5f levels of uranium too high and the empty ones too low, so the real gap may be much wider than r²SCAN's.", "With spin–orbit coupling a gap in r²SCAN is usually too narrow, so it needn't be nearer the real one than the gap without.", "r²SCAN can choose the wrong magnetic order, or give one to a crystal that really has none."], "values": {"mean_charges_e": {"Ba": 1.45, "U": 2.37, "N": -1.55}, "mean_basin_volumes_Å3": {"Ba": 27.9, "U": 17.5, "N": 16.2}}, "structure": {"origin_choice": 2, "cell": {"a": 10.074}, "sites": [["Ba", "8a", 0.125, 0.125, 0.125], ["U", "16d", 0.5, 0.5, 0.5], ["N", "32e", 0.2768, 0.2768, 0.2768]], "relaxed_in": "r²SCAN", "starting_structure": "a guess, made by putting other elements into another crystal's structure, and relaxing or resizing it with learned potentials"}, "ground_state": {"method": "r²SCAN", "program": "our DFT code", "energy_above_hull_meV_per_atom": 0, "magnetic_order": "ferromagnetic"}, "run_times": {"this_property": ["Our DFT code, r²SCAN single point with Bader charges (14 atoms, 6×6×6 k-mesh, spin-polarised): 91 s on 4 vCPUs (Intel Xeon)."]}}